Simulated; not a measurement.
{"formula": "BiSI", "space_group": "Pnma", "property": "relaxed structure and ground state", "method": {"name": "rev-vdW-DF2", "program": "VASP 6.6.1", "in_general": "The crystal is relaxed with density functional theory in VASP, a plane-wave PAW code, using rev-vdW-DF2, a nonlocal van der Waals functional, with spin. DFT starts from a learned potential's guess (PET-MAD or PET-OMat) where that lies near the starting structure, and from the starting structure too where the guess goes far. A few collinear magnetic orders are tried wherever a moment survives, and the relaxation keeps the starting symmetry unless such an order lowers it. All this is at 0 K, for perfectly ordered crystals, without zero-point energy, spin–orbit coupling or a Hubbard U. VASP gives the energies, forces and stresses, and our own optimiser moves the atoms and the cell, with the stress corrected for the finite cutoff.", "caveats": ["Spin–orbit coupling, which is left out, may narrow or close this gap. In our tests on 266 insulators with bismuth, pooled over methods from PBE and r²SCAN to hybrids and G₀W₀, it took 0.45 eV off the gap in the median, and up to 1.7."]}, "values": {"volume_Å3_per_atom": 30.81, "density_g_per_cm3": 6.61, "formation_energy_eV_per_atom": -0.449, "band_gap_eV": 1.64, "least_direct_gap_eV": 1.67, "magnetic_order": "none"}, "structure": {"cell": {"a": 8.536, "b": 4.175, "c": 10.374}, "sites": [["Bi", "4c", 0.1339, 0.25, 0.1228], ["S", "4c", 0.3388, 0.25, 0.45], ["I", "4c", 0.5103, 0.25, 0.8295]], "relaxed_in": "rev-vdW-DF2", "starting_structure": "a measured one from the Crystallography Open Database", "before_relaxation": {"space_group": "Pnma", "cell": {"a": 8.46, "b": 4.14, "c": 10.15}, "sites": [["Bi", "4c", 0.13, 0.25, 0.127], ["S", "4c", 0.325, 0.25, 0.46], ["I", "4c", 0.48, 0.25, 0.82]]}}, "measured": ["Measured at an unlisted temperature: a = 8.460 Å, b = 4.140 Å and c = 10.150 Å (Dönges, Zeitschrift für anorganische und allgemeine Chemie 263, 112, 1950; COD 1535800). The relaxed volume is 4.0% larger. In the measured cell, the relaxed fractional coordinates put every atom within 0.28 Å of its measured place."], "notes_on_the_results": {"notes": ["Relaxed BiSI: space group Pnma, 12 atoms in the primitive cell, 30.81 Å³ per atom, 6.61 g/cm³", "Neighbours: Bi has 3 S (1 at 2.63 and 2 at 2.76 Å) and 4 I (2 at 3.24 and 2 at 3.72 Å) [1 more S at 3.82 Å]. S has 3 Bi (1 at 2.63 and 2 at 2.76 Å). I has 4 Bi (2 at 3.24 and 2 at 3.72 Å, the nearest two 80° apart).", "The strongest bonds, judged by their lengths, form chains, and the shortest contact between those is S–I at 3.62 Å.", "DFT ends in this structure both from the starting structure and from a learned potential's guess.", "Formation energy: −0.449 eV per atom, from rhombohedral Bi (space group R-3m), orthorhombic S₈ (space group Fddd) and solid I₂ (space group Cmce).", "Magnetism: no moments survive from a start with parallel spins.", "Band gap (rev-vdW-DF2): 1.64 eV, indirect, from a point near k = (0, 0.01, 0.42) to a point near k = (0.27, 0, 0.42). At their nearest, the two edges' k-points lie 0.20 Å⁻¹ apart. The least direct gap is 1.67 eV, at a point near k = (0.28, 0, 0.38). Spin–orbit coupling, which is left out, may narrow or close this gap. In our tests on 266 insulators with bismuth, pooled over methods from PBE and r²SCAN to hybrids and G₀W₀, it took 0.45 eV off the gap in the median, and up to 1.7. Here k is in the reciprocal axes of the conventional cell."]}, "run_times": {"this_calculation": ["VASP, rev-vdW-DF2 single point, 2 runs (12 atoms, 16 k-points, spin-polarised, light settings): 43 to 71 s each on 16 vCPUs.", "The learned potential PET-OMat, finite-difference Hessian to precondition DFT's relaxation, 3 runs (12 atoms): 7 to 8 s each on 4 vCPUs (Intel Xeon), summing to 23 s.", "VASP, rev-vdW-DF2 relaxation, 3 runs (12 atoms): from 4.1 min (8 k-points, 8 steps) to 5.0 min (16 k-points, 6 steps) on 16 vCPUs, summing to 13 min.", "VASP, rev-vdW-DF2 single point with band energies (12 atoms, 36 k-points, bands at 141 k-points): 5.3 min on 16 vCPUs (AMD EPYC).", "Together these used 5.5 vCPU-hours."]}}